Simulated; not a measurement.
{"formula": "La3Rh2Cu2Ge2Si2", "space_group": "Immm", "property": "electric field gradients and quadrupole couplings", "method": {"name": "r²SCAN", "program": "dft", "known_error": "In our tests on 74 crystals, 83 quadrupole couplings of various elements lay typically 10% from the measured ones, and within 25% four times in five, though small ones can be far off."}, "notes": ["The gradients are for atoms at rest. Vzz is the tensor's principal value of largest size. A coupling is the size of eQVzz/h, for the isotope's tabulated quadrupole moment Q (Stone, IAEA, INDC(NDS)-0833, 2021). A site's number counts its element's sites in the structure's order."], "values": {"sites": {"La1": {"Vzz_1e21_V_per_m2": 3.63, "asymmetry": 0.43, "isotope": "139La", "quadrupole_coupling_size_MHz": 18.1, "highest_NQR_line_MHz": 3.8}, "La2": {"Vzz_1e21_V_per_m2": 6.15, "asymmetry": 0.3, "isotope": "139La", "quadrupole_coupling_size_MHz": 30.6, "highest_NQR_line_MHz": 6.5}, "Rh": {"Vzz_1e21_V_per_m2": -3.28, "asymmetry": 0.2}, "Cu": {"Vzz_1e21_V_per_m2": 6.53, "asymmetry": 0.11, "Vzz_axis": "along a", "isotope": "63Cu", "quadrupole_coupling_size_MHz": 34.7, "highest_NQR_line_MHz": 17.4}, "Ge": {"Vzz_1e21_V_per_m2": 9.73, "asymmetry": 0.17, "isotope": "73Ge", "quadrupole_coupling_size_MHz": 46.1, "highest_NQR_line_MHz": 7.67}, "Si": {"Vzz_1e21_V_per_m2": -0.79, "asymmetry": 0.11}}}, "structure": {"cell": {"a": 4.214, "b": 4.184, "c": 24.658}, "sites": [["La", "2a", 0, 0, 0], ["La", "4j", 0.5, 0, 0.3515], ["Rh", "4i", 0, 0, 0.2493], ["Cu", "4j", 0.5, 0, 0.1008], ["Ge", "4i", 0, 0, 0.4481], ["Si", "4j", 0.5, 0, 0.1995]], "relaxed_in": "r²SCAN", "starting_structure": "a calculated one from the Open Quantum Materials Database"}, "ground_state": {"method": "r²SCAN", "program": "dft", "energy_above_hull_meV_per_atom": 15, "magnetic_order": "none"}, "notes_on_the_results": {"notes": ["By Löwdin's projections, Cu's d orbitals hold 9.68 electrons, and dxy + dx²−y² − (dxz + dyz)/2 − dz² is −0.04, with z along the axis of Vzz. These counts move charge from anions to cations, so they compare only between sites with like neighbours, and to about 0.03 electron. A positive imbalance makes Vzz more positive, but uneven p orbitals, which aren't counted, often outweigh it.", "At La1, La2, Rh, Ge and Si, a coarser mesh of k-points may change the gradient by up to a quarter, or by 0.04 × 10²¹ V/m² where it is small."]}, "run_times": {"this_property": ["r²SCAN single point with electric field gradients (11 atoms, 880 k-points): 21 s on 16 vCPUs (AMD EPYC).", "r²SCAN single point with electric field gradients (11 atoms, 400 k-points): 44 s on 4 vCPUs (AMD EPYC).", "r²SCAN single point (11 atoms, 400 k-points): 32 s on 4 vCPUs (AMD EPYC).", "Together these used 11 vCPU-minutes."]}}